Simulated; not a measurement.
{"series": "added S, on bare Al(100)", "what_changes": "the coverage", "about": "These values are gathered from the members' own records, and the series may have further members that aren't given here. A pair of members is compared in the methods that have both. The methods disagree on it if two put it in opposite orders, each by more than any stated margin, and it's otherwise too close to tell if one is within that margin. Signs are counted likewise. A percentage is null where the mean size is within the margin. Agreement between methods doesn't show that they're right.", "quantities": [{"quantity": "the mean energy of 1/2 S₂(g) → S(surface), in eV", "methods_and_checks": ["r²SCAN+rVV10, on the lowest structures that a search on learned potentials and DFT's relaxations found. A mean or a change counts from the starting surface. RPBE and rev-vdW-DF2 are single points on the r²SCAN+rVV10 structures and lattice, and of those only rev-vdW-DF2 has dispersion. The cell keeps the untreated lattice, so a modified layer can be strained. Energies have no zero-point, thermal or spin–orbit terms, and none is a barrier. Against measurements, r²SCAN+rVV10 overbound atoms on metals by a mean 12% of their bonds (28% for halogens), where RPBE erred by 5%, and its shifts of levels were off by 38%. Both missed our marks."], "members": [{"member": "0.8 per nm², or 1/16 for each (1×1) cell of the unreconstructed face", "note": "The added atoms lie on the surface, and break none of its back bonds.", "r²SCAN+rVV10": -2.42, "RPBE": -2.06, "rev-vdW-DF2": -2.47}, {"member": "3.1 per nm², or 1/4 for each (1×1) cell of the unreconstructed face", "note": "Back bonds broken in the cell: 4. Added atoms that lie beneath a neighbour: 0.", "r²SCAN+rVV10": -2.69, "RPBE": -2.2, "rev-vdW-DF2": -2.63}, {"member": "6.3 per nm², or 1/2 for each (1×1) cell of the unreconstructed face", "note": "Back bonds broken in the cell: 8. Added atoms that lie beneath a neighbour: 0. New bonds among the surface's own atoms: 4 Al–Al.", "r²SCAN+rVV10": -2.7, "RPBE": -2.17, "rev-vdW-DF2": -2.63}, {"member": "9.4 per nm², or 3/4 for each (1×1) cell of the unreconstructed face", "note": "Back bonds broken in the cell: 26. Added atoms that lie beneath a neighbour: 4. Atoms other than H, N, O, S and halogens that lie over 1.2 Å from the starting places that they best match: 5 Al (up to 3.0 Å; 2 lifted by over 1.5 Å, and at most 2.8). New bonds among the surface's own atoms: 3 Al–Al.", "r²SCAN+rVV10": -2.62, "RPBE": -2.06, "rev-vdW-DF2": -2.53}, {"member": "12.6 per nm², or 1 for each (1×1) cell of the unreconstructed face", "note": "Back bonds broken in the cell: 53. Added atoms that lie beneath a neighbour: 6. Atoms other than H, N, O, S and halogens that lie over 1.2 Å from the starting places that they best match: 9 Al (up to 4.0 Å; 6 lifted by over 1.5 Å, and at most 3.6). With so many moved, another matching of the atoms could give far fewer broken and new bonds. New bonds among the surface's own atoms: 2 Al–Al.", "r²SCAN+rVV10": -2.67, "RPBE": -2.12, "rev-vdW-DF2": -2.58}, {"member": "18.9 per nm², or 3/2 for each (1×1) cell of the unreconstructed face", "note": "Back bonds broken in the cell: 86. Added atoms that lie beneath a neighbour: 12. Atoms other than H, N, O, S and halogens that lie over 1.2 Å from the starting places that they best match: 14 Al (up to 4.3 Å; 14 lifted by over 1.5 Å, and at most 3.7). With so many moved, another matching of the atoms could give far fewer broken and new bonds.", "r²SCAN+rVV10": -2.7, "RPBE": -2.1, "rev-vdW-DF2": -2.6}], "agreement": {"margin": 0.03, "all methods": {"on_each_member's_sign": {"agree": 6, "disagree": 0}, "on_each_pair's_order": {"agree": 8, "disagree": 0, "too_close_to_tell": 7}}, "RPBE against r²SCAN+rVV10": {"on_each_member's_sign": {"agree": 6, "disagree": 0}, "on_each_pair's_order": {"agree": 8, "disagree": 0, "too_close_to_tell": 7}, "mean_difference": 0.515, "mean_absolute_difference_as_percent_of_the_mean_size": 19.6, "mean_absolute_difference_in_changes_between_members_as_percent_of_their_mean_size": 86.1}, "rev-vdW-DF2 against r²SCAN+rVV10": {"on_each_member's_sign": {"agree": 6, "disagree": 0}, "on_each_pair's_order": {"agree": 9, "disagree": 0, "too_close_to_tell": 6}, "mean_difference": 0.06, "mean_absolute_difference_as_percent_of_the_mean_size": 2.9, "mean_absolute_difference_in_changes_between_members_as_percent_of_their_mean_size": 51.8}}}, {"quantity": "the change of the work function, in eV", "methods_and_checks": [{"for": ["0.8 per nm², or 1/16 for each (1×1) cell of the unreconstructed face"], "about": "r²SCAN+rVV10, on the lowest structures that a search on learned potentials and DFT's relaxations found. A mean or a change counts from the starting surface. RPBE and rev-vdW-DF2 are single points on the r²SCAN+rVV10 structures and lattice, and of those only rev-vdW-DF2 has dispersion. The cell keeps the untreated lattice, so a modified layer can be strained. Energies have no zero-point, thermal or spin–orbit terms, and none is a barrier. Against measurements, r²SCAN+rVV10 overbound atoms on metals by a mean 12% of their bonds (28% for halogens), where RPBE erred by 5%, and its shifts of levels were off by 38%. Both missed our marks."}, {"for": ["3.1 per nm², or 1/4 for each (1×1) cell of the unreconstructed face", "6.3 per nm², or 1/2 for each (1×1) cell of the unreconstructed face", "9.4 per nm², or 3/4 for each (1×1) cell of the unreconstructed face", "12.6 per nm², or 1 for each (1×1) cell of the unreconstructed face", "18.9 per nm², or 3/2 for each (1×1) cell of the unreconstructed face"], "about": "r²SCAN+rVV10, on the lowest structures that a search on learned potentials and DFT's relaxations found. A mean or a change counts from the starting surface. RPBE and rev-vdW-DF2 are single points on the r²SCAN+rVV10 structures and lattice, and of those only rev-vdW-DF2 has dispersion. The cell keeps the untreated lattice, so a modified layer can be strained. Energies have no zero-point, thermal or spin–orbit terms, and none is a barrier. Against measurements, r²SCAN+rVV10 overbound atoms on metals by a mean 12% of their bonds (28% for halogens), where RPBE erred by 5%, and its shifts of levels were off by 38%. Both missed our marks. A rebuilt layer's shift of levels depends on the structure that its search ended in, which all the methods share. In 76 such layers a second search moved it by a mean 22% (0.24 eV) in r²SCAN+rVV10, and by up to 2 eV, with a change of sign. It moved 78 plain overlayers' shifts by a mean 4%, and seven of those by 0.05 to 0.5 eV."}], "members": [{"member": "0.8 per nm², or 1/16 for each (1×1) cell of the unreconstructed face", "r²SCAN+rVV10": 0.04, "RPBE": 0.05, "rev-vdW-DF2": 0.06}, {"member": "3.1 per nm², or 1/4 for each (1×1) cell of the unreconstructed face", "r²SCAN+rVV10": 0.18, "RPBE": 0.19, "rev-vdW-DF2": 0.23}, {"member": "6.3 per nm², or 1/2 for each (1×1) cell of the unreconstructed face", "r²SCAN+rVV10": 0.44, "RPBE": 0.43, "rev-vdW-DF2": 0.49}, {"member": "9.4 per nm², or 3/4 for each (1×1) cell of the unreconstructed face", "r²SCAN+rVV10": 0.36, "RPBE": 0.38, "rev-vdW-DF2": 0.45}, {"member": "12.6 per nm², or 1 for each (1×1) cell of the unreconstructed face", "r²SCAN+rVV10": 0.78, "RPBE": 0.77, "rev-vdW-DF2": 0.82}, {"member": "18.9 per nm², or 3/2 for each (1×1) cell of the unreconstructed face", "r²SCAN+rVV10": 0.29, "RPBE": 0.3, "rev-vdW-DF2": 0.38}], "agreement": {"margin": 0.03, "all methods": {"on_each_member's_sign": {"agree": 6, "disagree": 0}, "on_each_pair's_order": {"agree": 15, "disagree": 0}}, "RPBE against r²SCAN+rVV10": {"on_each_member's_sign": {"agree": 6, "disagree": 0}, "on_each_pair's_order": {"agree": 15, "disagree": 0}, "mean_difference": 0.005, "mean_absolute_difference_as_percent_of_the_mean_size": 3.3, "mean_absolute_difference_in_changes_between_members_as_percent_of_their_mean_size": 4.6}, "rev-vdW-DF2 against r²SCAN+rVV10": {"on_each_member's_sign": {"agree": 6, "disagree": 0}, "on_each_pair's_order": {"agree": 15, "disagree": 0}, "mean_difference": 0.0567, "mean_absolute_difference_as_percent_of_the_mean_size": 16.3, "mean_absolute_difference_in_changes_between_members_as_percent_of_their_mean_size": 11.0}}}, {"quantity": "the energy to take off Al(g), in eV", "methods_and_checks": ["r²SCAN+rVV10. Each value is one local removal from the lowest structure that a search found, with ligands from within 5 Å. What stays behind was only relaxed, so a value is an upper bound, and can jump by several eV between members with the atom that was within reach and how well its hole heals. All the methods share those structures, so their agreement doesn't make such a jump a trend in etching. None has been checked against a measurement. RPBE and rev-vdW-DF2 are single points on the r²SCAN+rVV10 structures and lattice, and of those only rev-vdW-DF2 has dispersion. The cell keeps the untreated lattice, so a modified layer can be strained. Energies have no zero-point, thermal or spin–orbit terms, and none is a barrier."], "members": [{"member": "0.8 per nm², or 1/16 for each (1×1) cell of the unreconstructed face", "note": "Bonds cut: 5 Al–Al and 1 Al–S.", "r²SCAN+rVV10": 3.71, "RPBE": 3.15, "rev-vdW-DF2": 3.38}, {"member": "3.1 per nm², or 1/4 for each (1×1) cell of the unreconstructed face", "note": "Bonds cut: 5 Al–Al and 1 Al–S.", "r²SCAN+rVV10": 4.2, "RPBE": 3.45, "rev-vdW-DF2": 3.57}, {"member": "6.3 per nm², or 1/2 for each (1×1) cell of the unreconstructed face", "note": "Bonds cut: 7 Al–Al and 1 Al–S.", "r²SCAN+rVV10": 4.47, "RPBE": 3.75, "rev-vdW-DF2": 3.88}, {"member": "9.4 per nm², or 3/4 for each (1×1) cell of the unreconstructed face", "note": "Bonds cut: 6 Al–Al and 2 Al–S.", "r²SCAN+rVV10": 3.68, "RPBE": 3.1, "rev-vdW-DF2": 3.34}, {"member": "12.6 per nm², or 1 for each (1×1) cell of the unreconstructed face", "note": "Bonds cut: 4 Al–Al and 2 Al–S.", "r²SCAN+rVV10": 3.94, "RPBE": 3.26, "rev-vdW-DF2": 3.51}, {"member": "18.9 per nm², or 3/2 for each (1×1) cell of the unreconstructed face", "note": "Bonds cut: 4 Al–S.", "r²SCAN+rVV10": 5.51, "RPBE": 4.49, "rev-vdW-DF2": 5.09}], "agreement": {"margin": 0.03, "all methods": {"on_each_member's_sign": {"agree": 6, "disagree": 0}, "on_each_pair's_order": {"agree": 14, "disagree": 0, "too_close_to_tell": 1}}, "RPBE against r²SCAN+rVV10": {"on_each_member's_sign": {"agree": 6, "disagree": 0}, "on_each_pair's_order": {"agree": 14, "disagree": 0, "too_close_to_tell": 1}, "mean_difference": -0.718, "mean_absolute_difference_as_percent_of_the_mean_size": 16.9, "mean_absolute_difference_in_changes_between_members_as_percent_of_their_mean_size": 24.4}, "rev-vdW-DF2 against r²SCAN+rVV10": {"on_each_member's_sign": {"agree": 6, "disagree": 0}, "on_each_pair's_order": {"agree": 14, "disagree": 0, "too_close_to_tell": 1}, "mean_difference": -0.457, "mean_absolute_difference_as_percent_of_the_mean_size": 10.7, "mean_absolute_difference_in_changes_between_members_as_percent_of_their_mean_size": 19.3}}}]}